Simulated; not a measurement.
{"formula": "Ba(SeH)I", "space_group": "C2/m", "property": "refractive index and optical absorption", "method": {"name": "r²SCAN+rVV10 by independent particles, moved to HSE06's gap, without excitons, local fields, phonons or spin–orbit coupling", "program": "dft", "known_error": "In our tests on 54 crystals with direct gaps over 1.2 eV, it missed the refractive index measured below the gap by 3% on average, while Abbe numbers were about a quarter too high, and absorption near the edge was often only half the measured."}, "notes": ["If p, d or f levels of I form a band edge, spin–orbit coupling mixes them, which can brighten a weak or forbidden transition, though not one that parity forbids, and can shrink the spread between polarisations.", "Coordinates of k are in the reciprocal axes of the conventional cell.", "The remaining notes are on the crystal's structure and ground state.", "The gap in r²SCAN+rVV10 is typically 20 to 30% too narrow, by our tests."], "caution": "Some of these results are doubtful; see the notes after them.", "structure": {"cell": {"a": 11.954, "b": 5.282, "c": 9.048, "beta": 104.27}, "sites": [["Ba", "4i", 0.1974, 0, 0.2398], ["H", "4i", 0.4885, 0, 0.6161], ["Se", "4i", 0.363, 0, 0.5911], ["I", "4i", 0.1168, 0, 0.8403]], "relaxed_in": "r²SCAN+rVV10", "starting_structure": "a calculated one, made by putting other elements into a structure from the Materials Project or the Crystallography Open Database and relaxing it with the learned potential PET-OMat"}, "values": {"refractive_index_at_long_wavelengths": 1.91, "electronic_permittivity": 3.64, "refractive_index_at_589_nm": 1.97, "refractive_index_at_589_nm_by_polarisation": {"at 49° from a": 1.95, "along b": 1.96, "at 35° from c": 1.98}, "birefringence_at_long_wavelengths": 0.023, "birefringence_at_589_nm": 0.028, "abbe_number": 22, "onset_of_direct_absorption_at_1_per_μm_eV": 4.52, "onset_above_band_gap_eV": 0.23, "onset_of_direct_absorption_at_10_per_μm_eV": 4.86, "direct_absorption_at_589_nm_per_μm": 0, "efficiency_of_an_ideal_solar_cell_0.5_μm_thick_by_direct_absorption_percent": 0.0}, "ground_state": {"method": "r²SCAN+rVV10", "program": "dft", "energy_above_hull_meV_per_atom": 48, "magnetic_order": "none"}, "notes_on_the_results": {"notes": ["Every transition is moved up by 0.65 eV, which makes the least direct gap 4.42 eV, as in HSE06. The band gap in HSE06 is 4.28 eV, and without phonons nothing is absorbed between the two.", "The transition across r²SCAN+rVV10's least direct gap, at the zone-boundary point k = (1, 0, 0), is forbidden or nearly so: its Kane energy 2|p|²/m is under 0.01 eV. The first transition at that point whose mean Kane energy is 1 eV or more lies 1.17 eV higher.", "Some polarisation reaches 1 per μm at 4.50 eV, and at 4.66 eV all of them do, a spread of 0.16 eV. The first polarisation lies nearly perpendicular to the bc plane and the last at 5° from c, 88° apart.", "Up to 11 eV, the mean ε₂, smoothed by 0.1 eV, has a peak of 5.9 at 6.4 eV.", "Spin–orbit coupling, which is left out, narrows the least direct gap by 0.07 eV, and may move the onsets by as much.", "The onsets share the error of HSE06's gap. In our tests on crystals other than halides to which it gave 4 to 6 eV, HSE06 missed 14 measured band gaps by 0.4 eV on average, nearly always too narrow, and 28 edges of absorption by as much, either way."]}, "run_times": {"this_property": ["HSE06 single point with band energies (8 atoms, 24 k-points, bands at 6 k-points): 26 s on 16 vCPUs (Intel Xeon).", "r²SCAN+rVV10 single point with independent-particle optics (8 atoms, 72 k-points, 36-point k-mesh for the optics, 102 bands, k·p interpolation between the k-points): 53 s on 4 vCPUs (Intel Xeon).", "r²SCAN+rVV10 single point with independent-particle optics (8 atoms, 72 k-points, 1 k-point for the optics, 33 empty bands): 36 s on 4 vCPUs (Intel Xeon).", "Together these used 13 vCPU-minutes."]}}